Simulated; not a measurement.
{"formula": "Y2Mn12P7", "space_group": "P-6", "property": "altermagnetism and spin splitting", "method": {"name": "r²SCAN", "program": "dft", "known_error": "Its classing of a given order agreed with a second analysis for all 137 antiferromagnets in our tests, so it is as sure as the calculated order and structure."}, "notes": ["The remaining notes are on the crystal's structure and ground state.", "r²SCAN can give a metal moments that are too large, or that the real one lacks, and can choose the wrong order.", "r²SCAN's large moments on Mn made several metals' volumes over 5% too large in our tests."], "caution": "The crystal's structure or ground state is in some doubt; see the notes after the results.", "structure": {"cell": {"a": 9.651, "c": 3.679}, "sites": [["Y", "1a", 0, 0, 0], ["Y", "1d", "1/3", "2/3", 0.5], ["Mn", "3j", 0.0984, 0.3821, 0], ["Mn", "3j", 0.3919, 0.2177, 0], ["Mn", "3k", 0.051, 0.7644, 0.5], ["Mn", "3k", 0.5358, 0.1047, 0.5], ["P", "1e", "2/3", "1/3", 0], ["P", "3j", 0.083, 0.6209, 0], ["P", "3k", 0.2489, 0.0445, 0.5]], "relaxed_in": "r²SCAN", "starting_structure": "a calculated one from the Alexandria database"}, "values": {"is_altermagnet": false, "largest_spin_moment_within_a_sphere_μB": 3.74}, "ground_state": {"method": "r²SCAN", "program": "dft", "energy_above_hull_meV_per_atom": 0, "magnetic_order": "antiferromagnetic"}, "notes_on_the_results": {"notes": ["In the calculated order, spins are parallel out to 2.67 Å, and opposed in 1/3 of the Mn1–Mn3 pairs at 2.68 Å and in all of the Mn1–Mn2 pairs at 2.69 Å. An element's sites are numbered as they come in the structure. The real crystal's pattern can be another.", "It isn't an altermagnet, since a translation takes one spin's atoms to the other's, which makes the two spins' bands the same at every k-point. None of the orders that were searched is one.", "The remaining notes are on the crystal's structure and ground state.", "A non-collinear magnetic order, of which none was calculated, is likely to be lower.", "In its magnetic order, a distortion strains the crystal by up to 0.2% and shifts atoms by up to 0.04 Å, which is averaged out in the structure that is given."]}}